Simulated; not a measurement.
{"formula": "MgS", "space_group": "Fm-3m", "property": "relaxed structure and ground state", "method": {"name": "SCAN", "program": "VASP 6.6.1", "in_general": "The crystal is relaxed with density functional theory in VASP, a plane-wave PAW code, using SCAN, a meta-GGA functional, with spin. DFT starts from a learned potential's guess (PET-MAD or PET-OMat) where that lies near the starting structure, and from the starting structure too where the guess goes far. A few collinear magnetic orders are tried wherever a moment survives, and the relaxation keeps the starting symmetry unless such an order lowers it. All this is at 0 K, for perfectly ordered crystals, without zero-point energy, spin–orbit coupling, a Hubbard U or long-range dispersion forces. VASP gives the energies, forces and stresses, and our own optimiser moves the atoms and the cell, with the stress corrected for the finite cutoff."}, "values": {"volume_Å3_per_atom": 17.44, "density_g_per_cm3": 2.68, "formation_energy_eV_per_atom": -1.692, "band_gap_eV": 3.44, "least_direct_gap_eV": 4.7, "magnetic_order": "none"}, "structure": {"cell": {"a": 5.187}, "sites": [["Mg", "4a", 0, 0, 0], ["S", "4b", 0.5, 0.5, 0.5]], "relaxed_in": "SCAN", "starting_structure": "a measured one from the Crystallography Open Database", "before_relaxation": {"space_group": "Fm-3m", "cell": {"a": 5.203}, "sites": [["Mg", "4a", 0, 0, 0], ["S", "4b", 0.5, 0.5, 0.5]]}}, "measured": ["Measured at an unlisted temperature: a = 5.203 Å (Wyckoff, Crystal Structures, volume 1, 1963; COD 9008672). The relaxed volume is 0.9% smaller."], "notes_on_the_results": {"notes": ["Relaxed MgS: space group Fm-3m, 2 atoms in the primitive cell, 17.44 Å³ per atom, 2.68 g/cm³", "Neighbours: Mg has 6 S at 2.59 Å [MgS₆ octahedron]. S has 6 Mg at 2.59 Å. The shortest Mg–Mg distance is 3.67 Å.", "Formation energy: −1.692 eV per atom, from hcp Mg (space group P6_3/mmc) and orthorhombic S₈ (space group Fddd).", "Magnetism: no moments survive from a start with parallel spins.", "Band gap (SCAN): 3.44 eV, indirect, from Γ to X. The least direct gap is 4.70 eV, at Γ."]}, "run_times": {"this_calculation": ["VASP, SCAN single point, 2 runs (2 atoms): 14 s (5×5×5 k-mesh, spin-polarised, light settings) and 18 s (8×8×8 k-mesh) on 4 vCPUs (AMD EPYC).", "The learned potential PET-OMat, finite-difference Hessian to precondition DFT's relaxation (2 atoms): 9 s on 4 vCPUs (AMD EPYC).", "VASP, SCAN relaxation (2 atoms, 5×5×5 k-mesh, 3 steps): 35 s on 4 vCPUs (AMD EPYC).", "VASP, SCAN single point with band energies (2 atoms, 6×6×6 k-mesh, bands at 97 k-points): 67 s on 4 vCPUs (AMD EPYC).", "Together these used 9.5 vCPU-minutes."]}}